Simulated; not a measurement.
{"formula": "HgV4Cl8", "space_group": "C2/m", "property": "band gap", "method": {"name": "HSE06, without phonons or spin–orbit coupling, but for the values that name the coupling", "program": "dft", "known_error": "In our tests on 44 magnetic insulators of 3d metals, HSE06 missed the measured gap, mostly an edge of absorption, by 0.7 eV on average, and was usually too wide."}, "notes": ["Whether the gap is direct is judged in the zone of the magnetic cell, which is twice as large as the crystal's primitive cell and folds its bands.", "Excitations within a partly filled d shell can absorb light far below this gap.", "That is with the moments along c, and is only an estimate, since a magnet's band edges may be other states in the two methods.", "The remaining notes are on the crystal's structure and ground state.", "r²SCAN+U can choose the wrong magnetic order, or give one to a crystal that really has none."], "caution": "The crystal's structure or ground state is in some doubt; see the notes after the results.", "structure": {"cell": {"a": 17.772, "b": 3.638, "c": 12.258, "beta": 131.07}, "sites": [["Hg", "2a", 0, 0, 0], ["V", "4i", 0.1479, 0, 0.4703], ["V", "4i", 0.3358, 0, 0.1731], ["Cl", "4i", 0.0393, 0, 0.7348], ["Cl", "4i", 0.2917, 0, 0.9313], ["Cl", "4i", 0.3349, 0, 0.6529], ["Cl", "4i", 0.3648, 0, 0.4038]], "relaxed_in": "r²SCAN+U (U = 1 eV on V)", "starting_structure": "a calculated one from the Alexandria database"}, "values": {"band_gap_eV": 3.21, "gap_type": "indirect", "least_direct_gap_eV": 3.26, "band_gap_with_spin_orbit_eV": 3.22, "sizes_of_the_largest_moments_within_atomic_spheres_μB": {"V": 2.5}}, "ground_state": {"method": "r²SCAN+U", "program": "dft", "energy_above_hull_meV_per_atom": 41, "band_gap_eV": 2.6, "band_gap_with_spin_orbit_eV": 2.61, "magnetic_order": "antiferromagnetic"}, "notes_on_the_results": {"notes": ["The gap with spin–orbit coupling is HSE06's, plus the 0.01 eV that the coupling adds to the gap in r²SCAN+U on this structure.", "The remaining notes are on the crystal's structure and ground state.", "In its magnetic order, a distortion strains the crystal by up to 0.3% and shifts atoms by up to 0.02 Å, which is averaged out in the structure that is given."]}, "run_times": {"this_property": ["HSE06 single point with band energies (26 atoms, 12 k-points, bands at 6 k-points, spin-polarised): 38 s on 16 vCPUs (AMD EPYC)."]}}